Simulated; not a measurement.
{"property": "core-level binding energies and their shifts (XPS)", "surface": "hydroxylated monoclinic ZrO₂(-111), with 4.5 bridging OH per nm²", "species": "What this step leaves on the surface.", "step": "Later ligand exchange, on hydroxylated monoclinic ZrO₂(-111), with 4.5 bridging OH per nm²: first Zr(NMe₂)₄ binds at O–H and loses NMe₂ as HNMe₂; and in this step the grafted group loses NMe₂ as HNMe₂ to another O–H", "equation": "O–H* + O–Zr(NMe₂)₃* → (O)₂Zr(NMe₂)₂* + HNMe₂", "notation": "A star marks what is bound to the surface. The atoms before a grafted atom count the surface's hydrogens that its ligands have taken, and it may be bonded to more. NMe₂ is dimethylamido.", "molecules": ["Zr(NMe₂)₄, tetrakis(dimethylamido)zirconium (TDMAZ)", "HNMe₂, dimethylamine"], "structure_from": "r²SCAN+rVV10 in our DFT code relaxed it, after a search with a learned potential. In that functional the step's energy is +0.64 eV, where a negative one is downhill. That doesn't show that the step occurs, and the product may have lower forms.", "series": ["Core levels after a step on several surfaces: first Zr(NMe₂)₄ binds at X–H and loses NMe₂ as HNMe₂; and in this step the grafted group loses NMe₂ as HNMe₂ to another X–H, changing the surface", "Core levels after a step on hydroxylated monoclinic ZrO₂(-111), with 4.5 bridging OH per nm²: first ZrL₄ binds at O–H and loses L as HL; and in this step the grafted group loses L as HL to another O–H, changing the ligand L", "Core levels after a step on hydroxylated monoclinic ZrO₂(-111), with 4.5 bridging OH per nm²: first a precursor of Zr binds at O–H and loses NMe₂ as HNMe₂; and in this step the grafted group loses NMe₂ as HNMe₂ to another O–H, changing the rest of the precursor", "Core levels after a step on hydroxylated monoclinic ZrO₂(-111), with 4.5 bridging OH per nm²: Zr(NMe₂)₄ loses one NMe₂ after another, the first as it arrives from the gas, changing the number of ligands already lost"], "slab": "The slab was cut from the bulk crystal, with 3 trilayers, of which the lowest is held. Water was split on it, at places that were sought with the learned potential PET-MAD and ranked in r²SCAN+rVV10. Its back has the same ending, which is held too. Here its cell has 78 O, 37 Zr, 22 H, 4 C and 2 N in all, on 1.33 nm², which makes 0.75 of the added species per nm². Every OH bridges two Zr, whereas half of those on the like face of HfO₂ are terminal, so the two differ in their sites as well as their cation.", "definition": "A binding energy is the energy that takes one electron out of that atom's core shell, with the other electrons relaxed and the nuclei held, as in the main line of an X-ray photoelectron spectrum (XPS). It counts from the clean face's vacuum level, with the substrate's own lines held where they are on the clean face, as spectra are aligned in practice. A measured spectrum counts from the sample's Fermi level, and so lies several eV lower, so it's the distances between the lines here, the substrate's included, that compare with one. A shift is this line less the other, so that a positive one is a higher binding energy. Its initial-state part is the change in the depth of the shell's Kohn–Sham level without a hole, and its final-state part is the rest, which is negative where the hole is better screened. Satellites, multiplets and vibrations are left out.", "method": "Plane-wave PAW DFT in VASP 6.6.1, in r²SCAN, HSE06 and PBEsol, all on that one structure, with a cutoff of 450 eV, real-space projectors, Gaussian smearing of 0.05 eV, the Γ point, and the Coulomb kernel cut off across the vacuum. The PAW files are O, Zr_sv, H, C and N_GW. Each energy is the difference of two self-consistent total energies, with and without the hole (ΔSCF). The hole is spherical and has no spin, and the rest of the core is frozen. The runs have no spin. The electron leaves the slab. Our own classical correction turns the thin slab, with a hole in every cell, into a thick solid with one hole. It treats the hole as a charge in a layered dielectric (after Komsa and Pasquarello, Phys. Rev. Lett. 110, 095505, 2013), whose permittivity is the slab's own answer to a field in r²SCAN. With a hole the bands' fillings are held, with few or no empty bands, so VASP's warnings of too few bands and of their order are expected. The energy is minimised until a step gains under 3 meV, or for at most 16 steps (twice, if those still gain over 30), in PBEsol from the ground state's orbitals, and then in each other functional from the last one's. That aims at the state which grows out of the ground state, though where the hole pulls an empty level down, electrons can drift into it. Charges are Bader's, from critic2, and count the hole's own. They're only a rough guide to a shift, since a hole makes its atom's basin swell, and the border between two atoms of one element moves easily. So a species' gain of Bader electrons overstates what the hole draws from the slab, most of all where its atom is bonded to the surface. A bond here is a distance within about 0.4 Å of the sum of two covalent radii.", "scale": "The calculation gives only differences, so each functional is made to match one measured line of each element, which no shift depends on: Zr 3d5/2 at 178.8 eV from the Fermi level in zirconium (as given by the X-Ray Data Booklet), with HSE06 made to match r²SCAN on ZrCl4 gas instead; N 1s at 405.52 eV in NH3 gas (as given by Jana and Herbert, 2023); C 1s at 290.84 eV in CH4 gas (as given by Wang and Chong, 2025); O 1s at 539.9 eV in H2O gas (as given by Ozaki et al., 2016). ", "known_errors": "Our lab check was on OH, water and small molecules on oxides, half of them on TiO₂. r²SCAN missed 14 measured shifts between two lines of one element in one sample by 0.30 eV on average, or 11% of their mean size (HSE06 by 0.31 eV and PBEsol by 0.29 eV), and by 1.1 at most, and had the right sign in 14 of the 14 of 0.2 eV or more. It missed 4 distances between lines of unlike elements by 0.34 eV on average, or 0.16% (HSE06 by 0.26 eV and PBEsol by 0.53 eV), and by 0.5 at most. That met our own marks. It had no case like this one, with such a species on this sort of substrate, so these values' errors may be larger. A transition metal's own line in a compound is less sure: r²SCAN missed 6 measured shifts of Ti, Cr, Fe and Co between gases by 0.45 eV on average, or 18% (HSE06 by 0.30 eV). The scale of Zr is set in a metallic crystal, and carries over to other materials less well. On such scales r²SCAN's binding energies of gases were off from measurements by -0.1 to +0.1 eV for Sn, -1.2 to -0.3 eV for Ti, -1.1 to -0.3 eV for Cr, +0.3 to +0.4 eV for Fe and +0.2 to +0.9 eV for Co (at most 0.3%), and no other element was tested. A distance between such a line and another element's has that error too, and shifts between like compounds should be surer. On the molecules by which we chose the PAW files, r²SCAN's shifts differed on average from those of all-electron PySCF, whose whole core relaxes, by 0.05 eV for Zr (2%; 4 molecules; 0.05 eV in the final-state part alone), 0.04 eV for N (1%; 8 molecules; 0.02 eV in the final-state part alone), 0.05 eV for C (1%; 10 molecules; 0.03 eV in the final-state part alone) and 0.03 eV for O (2%; 8 molecules; 0.05 eV in the final-state part alone). In tests on a few insulators and semiconductors, a line moved by 0.03 eV on average and 0.16 at most with the holes twice as far apart, at the same coverage (21 holes, in PBEsol); by 0.03 eV on average and 0.10 at most with a thicker slab (9 holes, in PBEsol); by 0.01 eV on average and 0.08 at most with a finer k-mesh (15 holes, in PBEsol); by 0.03 eV on average and 0.13 at most with a cutoff of 600 eV and exact projectors (9 holes, in r²SCAN). Between our thin slabs of one compound, the distance of the substrate's own lines from each other varies by up to about 0.4 eV (0.7 in SrTiO₃). No shift of a surface species from a free molecule was checked against measurements, and such a one also has the error of the face's vacuum level. The lines are for this coverage, and include the field of the species in the other cells. In three PBEsol tests outside metals, a quarter of the coverage moved a line by 0.14 to 0.37 eV, or 14 to 27% of the species' change to the vacuum level. A line also depends on its structure: bonds 0.02 Å shorter moved one molecule's Hf 4f by 0.22 eV.", "doubts_on_the_structure": ["Each line's atom is described by its bonds in the structure that was used."], "not_calculated": "The lines of 2 further sorts of atom in or beside the species.", "substrate": {"about": "Its own lines are of a hole on one atom near the clean slab's middle, which is only 5 Å under its outermost atoms, moved by their initial-state shifts to the mean of that element's atoms there.", "binding_energy_eV": {"Zr 3d5/2": {"r²SCAN": 186.1, "HSE06": 186.12, "PBEsol": 185.78}, "O 1s": {"r²SCAN": 534.66, "HSE06": 534.63, "PBEsol": 534.83}}, "standard_deviation_of_those_atoms'_levels_in_r²SCAN_eV": {"Zr": 0.05, "O": 0.22}, "electronic_permittivity_in_the_slab's_middle_in_r²SCAN": 4.9, "change_of_the_vacuum_level_from_the_clean_face's_in_r²SCAN_eV": -0.14}, "lines": [{"line": "Zr 3d5/2", "atom": "Zr1", "which_is": "Zr in C4H12N2Zr, bonded to 2 N, and to 3 O of the surface", "atoms_like_it_with_itself": 1, "bond_lengths_ang": {"N": [2.05, 2.36], "surface O": [1.9, 2.05, 2.32]}, "height_over_the_clean_face's_outermost_heavy_atom_ang": 0.9, "binding_energy_eV": {"r²SCAN": 185.18, "HSE06": 185.16, "PBEsol": 184.91}, "shifts": [{"from": "the substrate's own line", "eV": {"r²SCAN": -0.92, "HSE06": -0.97, "PBEsol": -0.87}, "initial-state_part_in_r²SCAN_eV": -1.04, "final-state_part_in_r²SCAN_eV": 0.12}, {"from": "free Zr(NMe2)4's Zr bonded to 4 N", "eV": {"r²SCAN": -0.04, "HSE06": -0.06, "PBEsol": -0.02}, "initial-state_part_in_r²SCAN_eV": 0.71, "final-state_part_in_r²SCAN_eV": -0.75}], "in_r²SCAN": {"bader_charge_without_and_with_the_hole_e": [2.48, 2.47], "species'_gain_of_bader_electrons_with_the_hole": 0.54, "correction_for_the_hole's_images_already_included_eV": 2.68}}, {"line": "N 1s", "atom": "N2", "which_is": "N in C4H12N2Zr, bonded to 2 C and Zr, and to Zr of the surface", "atoms_like_it_with_itself": 1, "bond_lengths_ang": {"C": [1.46, 1.47], "Zr": [2.36], "surface Zr": [2.32]}, "height_over_the_clean_face's_outermost_heavy_atom_ang": 1.0, "binding_energy_eV": {"r²SCAN": 402.17, "HSE06": 402.25, "PBEsol": 402.37}, "shifts": [{"from": "free Zr(NMe2)4's N bonded to 2 C and Zr", "eV": {"r²SCAN": -0.67, "HSE06": -0.63, "PBEsol": -0.65}, "initial-state_part_in_r²SCAN_eV": 0.35, "final-state_part_in_r²SCAN_eV": -1.02}], "in_r²SCAN": {"bader_charge_without_and_with_the_hole_e": [-1.3, -1.21], "species'_gain_of_bader_electrons_with_the_hole": 0.26, "correction_for_the_hole's_images_already_included_eV": 2.65}}, {"line": "C 1s", "atom": "C3", "which_is": "C in C4H12N2Zr, bonded to 3 H and N", "atoms_like_it_with_itself": 4, "bond_lengths_ang": {"H": [1.09, 1.1, 1.1], "N": [1.46]}, "height_over_the_clean_face's_outermost_heavy_atom_ang": 1.5, "binding_energy_eV": {"r²SCAN": 289.85, "HSE06": 289.87, "PBEsol": 289.81}, "shifts": [{"from": "free Zr(NMe2)4's C bonded to 3 H and N (the mean of 8 such atoms, at 290.89 eV in r²SCAN, which lie from 290.81 to 290.98)", "eV": {"r²SCAN": -1.04, "HSE06": -1.05, "PBEsol": -1.06}, "initial-state_part_in_r²SCAN_eV": 0.06, "final-state_part_in_r²SCAN_eV": -1.1}], "in_r²SCAN": {"bader_charge_without_and_with_the_hole_e": [0.32, -0.78], "species'_gain_of_bader_electrons_with_the_hole": 0.16, "range_of_the_like_atoms'_initial-state_shifts_from_this_one_eV": [-0.09, 0.22], "correction_for_the_hole's_images_already_included_eV": 2.7}}, {"line": "N 1s", "atom": "N4", "which_is": "N in C4H12N2Zr, bonded to 2 C and Zr", "atoms_like_it_with_itself": 1, "bond_lengths_ang": {"C": [1.45, 1.45], "Zr": [2.05]}, "height_over_the_clean_face's_outermost_heavy_atom_ang": 2.8, "binding_energy_eV": {"r²SCAN": 402.32, "HSE06": 402.33, "PBEsol": 402.52}, "shifts": [{"from": "free Zr(NMe2)4's N bonded to 2 C and Zr", "eV": {"r²SCAN": -0.52, "HSE06": -0.54, "PBEsol": -0.5}, "initial-state_part_in_r²SCAN_eV": 0.34, "final-state_part_in_r²SCAN_eV": -0.86}], "in_r²SCAN": {"bader_charge_without_and_with_the_hole_e": [-1.3, -1.21], "species'_gain_of_bader_electrons_with_the_hole": 0.25, "correction_for_the_hole's_images_already_included_eV": 2.88}}, {"line": "O 1s", "atom": "O5", "which_is": "surface O bonded to H and Zr, and to Zr of the species", "atoms_like_it_with_itself": 1, "bond_lengths_ang": {"H": [0.96], "Zr": [2.23], "species Zr": [2.32]}, "height_over_the_clean_face's_outermost_heavy_atom_ang": 0.2, "binding_energy_eV": {"r²SCAN": 536.04, "HSE06": 536.02, "PBEsol": 536.05}, "shifts": [{"from": "the substrate's own line", "eV": {"r²SCAN": 1.38, "HSE06": 1.39, "PBEsol": 1.22}, "initial-state_part_in_r²SCAN_eV": 0.42, "final-state_part_in_r²SCAN_eV": 0.96}], "in_r²SCAN": {"bader_charge_without_and_with_the_hole_e": [-1.31, -0.84], "correction_for_the_hole's_images_already_included_eV": 2.52}}, {"line": "Zr 3d5/2", "atom": "Zr6", "which_is": "surface Zr bonded to 6 O, and to N of the species", "atoms_like_it_with_itself": 1, "bond_lengths_ang": {"O": [2.09, 2.15, 2.19, 2.22, 2.24, 2.26], "species N": [2.32]}, "height_over_the_clean_face's_outermost_heavy_atom_ang": -1.2, "binding_energy_eV": {"r²SCAN": 186.09, "HSE06": 186.11, "PBEsol": 185.77}, "shifts": [{"from": "the substrate's own line", "eV": {"r²SCAN": -0.02, "HSE06": -0.01, "PBEsol": -0.01}, "initial-state_part_in_r²SCAN_eV": 0.03, "final-state_part_in_r²SCAN_eV": -0.05}], "in_r²SCAN": {"bader_charge_without_and_with_the_hole_e": [2.65, 2.66], "correction_for_the_hole's_images_already_included_eV": 2.41}}, {"line": "O 1s", "atom": "O7", "which_is": "surface O bonded to 2 Zr, and to Zr of the species", "atoms_like_it_with_itself": 1, "bond_lengths_ang": {"Zr": [2.03, 2.24], "species Zr": [2.05]}, "height_over_the_clean_face's_outermost_heavy_atom_ang": -0.4, "binding_energy_eV": {"r²SCAN": 534.19, "HSE06": 534.18, "PBEsol": 534.37}, "shifts": [{"from": "the substrate's own line", "eV": {"r²SCAN": -0.47, "HSE06": -0.45, "PBEsol": -0.46}, "initial-state_part_in_r²SCAN_eV": -0.5, "final-state_part_in_r²SCAN_eV": 0.03}], "in_r²SCAN": {"bader_charge_without_and_with_the_hole_e": [-1.3, -0.8], "correction_for_the_hole's_images_already_included_eV": 2.47}}, {"line": "O 1s", "atom": "O8", "which_is": "surface O bonded to Zr, and to Zr of the species", "atoms_like_it_with_itself": 1, "bond_lengths_ang": {"Zr": [2.05], "species Zr": [1.9]}, "height_over_the_clean_face's_outermost_heavy_atom_ang": 0.6, "binding_energy_eV": {"r²SCAN": 533.73, "HSE06": 533.66, "PBEsol": 533.91}, "shifts": [{"from": "the substrate's own line", "eV": {"r²SCAN": -0.93, "HSE06": -0.97, "PBEsol": -0.92}, "initial-state_part_in_r²SCAN_eV": -0.96, "final-state_part_in_r²SCAN_eV": 0.03}], "in_r²SCAN": {"bader_charge_without_and_with_the_hole_e": [-1.22, -0.75], "correction_for_the_hole's_images_already_included_eV": 2.57}}], "agreement_of_the_functionals": {"shifts_whose_sign_they_agree_on": 7, "shifts_whose_sign_they_disagree_on": 0, "other_shifts_within_0.1_eV_of_zero_in_one_or_more": 2, "their_mean_span": "0.05 eV, or 8% of the shifts' mean size"}, "clean_face's_top_atoms'_binding_energies_in_r²SCAN_eV": ["O bonded to H and 2 Zr, 0.0 Å deep: 535.68", "O bonded to H and 2 Zr, 0.3 Å deep: 536.22", "Zr bonded to 7 O, 1.2 Å deep: 186.55", "O bonded to 3 Zr, 1.2 Å deep: 534.07", "Zr bonded to 6 O, 1.7 Å deep: 185.88", "O bonded to 4 Zr, 2.6 Å deep: 534.58", "Zr bonded to 7 O, 2.0 Å deep: 186.24", "O bonded to 3 Zr, 1.8 Å deep: 534.34", "O bonded to 3 Zr, 2.8 Å deep: 534.17"], "structure": {"about": "In Å, with z along the outward normal. The atoms with lines are numbered, and the rest of the species and the slab's nearest atoms follow.", "cell_ang": [[11.97, 0.0, 0.0], [-4.981, 11.115, 0.0], [0.0, 0.0, 25.0]], "atoms": ["Zr1 0.00 0.00 0.00", "N2 -1.34 1.94 0.11", "C3 -2.71 1.79 0.59", "N4 0.66 -0.03 1.93", "O5 1.59 -1.53 -0.72", "Zr6 -1.08 2.46 -2.13", "O7 0.71 1.39 -1.32", "O8 -1.36 -1.28 -0.35", "C 0.20 -0.88 3.00", "C 1.75 0.84 2.34", "H -0.17 -0.30 3.86", "H 1.01 -1.53 3.38", "H -0.61 -1.53 2.65", "H 2.62 0.26 2.70", "H 2.08 1.46 1.51", "H 1.45 1.51 3.16", "C -0.69 2.99 0.90", "H -3.19 0.93 0.11", "H -3.32 2.69 0.41", "H -2.73 1.61 1.68", "H 0.34 3.14 0.55", "H -1.22 3.94 0.81", "H -0.65 2.72 1.96", "H 2.18 -1.86 -0.04", "Zr 1.68 0.62 -2.93", "Zr -1.69 -1.57 -2.35", "O -0.04 1.72 -3.79", "O 0.30 4.11 -2.11", "O -2.20 0.57 -2.10", "O -2.21 4.33 -1.76", "Zr 1.45 -2.73 -2.60", "O -2.87 2.58 -3.50", "O 0.28 -0.93 -2.79", "O -1.46 7.91 -1.89", "O -2.93 -3.18 -1.84", "O 2.61 2.59 -3.27", "O -0.43 -3.41 -2.20", "O 3.53 0.54 -1.85", "O 2.77 -1.23 -3.50", "Zr -4.10 0.92 -2.81", "Zr 4.54 -1.31 -2.27", "H 6.74 -1.67 -0.72", "O -5.19 2.71 -2.46", "Zr -0.97 5.88 -2.51", "O -5.14 5.17 -1.16", "H -4.65 5.76 -0.59", "Zr -3.99 4.35 -2.88"]}, "run_times": ["the ground state of a slab in VASP, in PBEsol and then r²SCAN and then HSE06, with its answer to a field (143 atoms): 2,778 s on 16 vCPUs (AMD EPYC).", "a core hole of a slab in VASP, in PBEsol and then r²SCAN and then HSE06, 8 runs (143 atoms): 1,647 to 2,460 s each on 16 vCPUs (AMD EPYC, Intel Xeon)."]}